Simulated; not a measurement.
{"formula": "PuBi2", "space_group": "Cmcm", "property": "relaxed structure and formation energy", "method": {"name": "r²SCAN+rVV10", "program": "dft", "known_error": "On compounds of Pa to Cm in our tests, with or without rVV10, it missed over 50 measured formation enthalpies by 0.07 to 0.08 eV per atom and 147 volumes by 2.2% on average."}, "notes": ["A learned potential took the relaxation's first steps, and DFT finished it. No distortion of lower symmetry was looked for, except any that an order of spins or orbitals brings, so the crystal may be unstable against one.", "The values with spin–orbit coupling rest on a further run, with no atom moved and the spins started along c. All the others leave it out. With Pa to Cm we haven't tested the coupling's effect on the formation energy against measurement, and it can differ much between functionals and between programs.", "The hull is built from a list of measured and predicted phases of these elements, in the same method. Most of those were relaxed by a learned potential and then loosely by DFT, which in a few left the potential's cell as it was.", "In our tests the cohesive energies of Th to Cm missed by up to 1 eV per atom.", "Without spin–orbit coupling, which lowers free atoms of Tl, Pb, Bi and Po, the cohesive energy is too high.", "The density takes Pu's mass number as 244.", "The states at the Fermi level are averaged over about 0.1 eV.", "A label such as Bi1 counts that element's sites, in the structure's order.", "A partly filled 5f shell has several states in r²SCAN, and a calculation can end in one that is up to 0.1 eV per atom above the lowest, with another gap and another ranking of the magnetic orders. In our tests, r²SCAN's volumes for metals with moments on plutonium ran from 6% too small to 10% too large.", "The moments on plutonium are the spins alone, without the orbital moment, which opposes the spin and is usually as large or larger. The real moments on plutonium, and their order, may be quite different, and in many such metals they vanish. With five 5f electrons plutonium's real moment is about 1 μB at most, and with six it is zero, so a larger spin here doesn't mean a larger real moment.", "Plutonium has no stable isotope, so this crystal is radioactive.", "DFT can miss strong correlation in the 5f bands of plutonium, so the real states at the Fermi level may be quite different.", "r²SCAN+rVV10 can give a metal moments that are too large, or that the real one lacks, and can choose the wrong order."], "caution": "Some of these results are doubtful; see the notes after them.", "structure": {"cell": {"a": 4.534, "b": 17.06, "c": 4.585}, "sites": [["Pu", "4c", 0, 0.099, 0.25], ["Bi", "4c", 0, 0.4305, 0.25], ["Bi", "4c", 0, 0.7495, 0.25]], "relaxed_in": "r²SCAN+rVV10", "before_relaxation": {"source": "a calculated one, made by putting other elements into a structure from the Materials Project or the Crystallography Open Database and relaxing it with the learned potential PET-OMat", "space_group": "Cmcm", "cell": {"a": 4.581, "b": 16.883, "c": 4.663}, "sites": [["Pu", "4c", 0, 0.0985, 0.25], ["Bi", "4c", 0, 0.4305, 0.25], ["Bi", "4c", 0, 0.7491, 0.25]]}}, "values": {"formation_energy_eV_per_atom": -0.564, "energy_above_hull_meV_per_atom": 0, "cohesive_energy_eV_per_atom": 3.5, "band_gap_eV": 0.0, "states_at_fermi_level_per_eV_per_atom": 0.88, "unenhanced_sommerfeld_coefficient_mJ_per_K2_per_mol_of_atoms": 2.07, "density_g_per_cm3": 12.4, "volume_Å3_per_atom": 29.56, "magnetic_order": "antiferromagnetic", "kind_of_order_is_decided_in_this_method": true, "net_moment_μB_per_formula_unit": 0.0, "formation_energy_with_spin_orbit_eV_per_atom": -0.522, "band_gap_with_spin_orbit_eV": 0.0, "states_at_fermi_level_with_spin_orbit_per_eV_per_atom": 1.13, "dimensions_of_bonding": 3, "is_polar": false, "nearest_neighbours_Å": {"Bi–Bi": 3.22, "Pu–Bi": 3.26}, "neighbours": {"Pu": "10 Bi at 3.26 to 3.66 Å", "Bi1": "6 Pu (4 at 3.26 and 2 at 3.66 Å) and 2 Bi at 3.30 Å", "Bi2": "4 Bi at 3.22 Å and 4 Pu (2 at 3.43 and 2 at 3.45 Å)"}, "lowest_mixture_of_other_formulas": [{"formula": "PuBi3", "space_group": "I4/mmm", "share_of_atoms": 0.667, "formation_energy_eV_per_atom": -0.38, "structure_is_by_analogy": true}, {"formula": "PuBi", "space_group": "Fm-3m", "share_of_atoms": 0.333, "formation_energy_eV_per_atom": -0.713, "structure_is_from": "the Materials Project"}], "energy_above_that_mixture_meV_per_atom": -73}, "measured": ["Measured on PuBi2 (phase not stated): formation enthalpy -0.4353 eV/atom (298 K).", "Measured on PuBi2 (phase not stated): formation enthalpy -126 kJ/mol, or -0.4353 eV/atom (298 K).", "Measured on PuBi2 (phase not stated): formation enthalpy -126 kJ/mol (298 K)."], "notes_on_the_results": {"notes": ["The formation energy is relative to distorted δ-Pu (not its usual form, antiferromagnetic in r²SCAN+rVV10, unlike the real metal) and rhombohedral Bi.", "Learned potentials relaxed some other structures of this formula and put them higher, and DFT didn't calculate them. The nearest are in space groups Cmce and P4/nmm, and are estimated to lie about 115 and 140 meV per atom higher.", "The relaxed crystal is itself among the listed phases, one from Alexandria.", "In its magnetic order, a distortion shifts atoms by up to 0.01 Å, which is averaged out in the structure that is given.", "Spin–orbit coupling's change in the states at the Fermi level is so large that it may come from a sharp peak in the density of states, and is then unreliable."]}, "run_times": {"relaxation_and_ground_state": ["r²SCAN+rVV10 single point, 7 runs (spin-polarised): from 34 s (6 atoms, 288 k-points, light settings) to 1.9 min (6 atoms, 75 k-points) on 4 vCPUs, summing to 8.4 min.", "r²SCAN+rVV10 single point, 8 runs (spin-polarised): from 22 s (12 atoms, 112 k-points, light settings) to 97 s (12 atoms, 270 k-points) on 16 vCPUs, summing to 6.0 min.", "r²SCAN+rVV10 relaxation, 2 runs (6 atoms, spin-polarised): 2.8 min (216 k-points, 5 steps) and 7.7 min (512 k-points, 4 steps) on 4 vCPUs (Intel Xeon 6975P-C).", "r²SCAN+rVV10 relaxation, 2 runs (12 atoms, 120 k-points, spin-polarised, 5 steps): 3.6 to 4.0 min each on 16 vCPUs (Intel Xeon).", "r²SCAN+rVV10 single point with band energies (12 atoms, 270 k-points, bands at 187 k-points, spin-polarised): 2.8 min on 16 vCPUs (Intel Xeon).", "r²SCAN+rVV10 single point with density of states (12 atoms, 70 k-points, 560-point k-mesh for the density of states, spin-polarised): 2.1 min on 16 vCPUs (Intel Xeon).", "r²SCAN+rVV10+SOC single point with density of states (12 atoms, 70 k-points, 560-point k-mesh for the density of states): 19 min on 16 vCPUs (Intel Xeon).", "Together these used 11 vCPU-hours."]}}